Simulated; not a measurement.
{"formula": "SbSBr", "space_group": "Pnma", "property": "band gap under pressure", "method": {"name": "r²SCAN+rVV10, from cells of slightly less and more volume with the shape and atoms relaxed, at 0 K", "program": "dft", "known_error": "In our tests of r²SCAN on nine mostly stiff crystals without moments, the gap's dE/d ln V was on average 1.0 eV from the measured one and its dE/dP 7 meV per GPa, though a soft crystal's error per GPa can be many times that."}, "notes": ["Its molecules, chains or layers are only weakly bound to one another, so the modulus, and any slope per GPa, is rough.", "The slopes leave out spin–orbit coupling, which can change them.", "The remaining notes are on the crystal's structure and ground state.", "The gap in r²SCAN+rVV10 is typically 20 to 30% too narrow, by our tests."], "caution": "Some of these results are doubtful; see the notes after them.", "structure": {"cell": {"a": 8.332, "b": 3.948, "c": 9.774}, "sites": [["Sb", "4c", 0.1199, 0.25, 0.1331], ["S", "4c", 0.339, 0.25, 0.4531], ["Br", "4c", 0.013, 0.25, 0.6762]], "relaxed_in": "r²SCAN+rVV10", "starting_structure": "a calculated one from the Materials Project"}, "values": {"gap_slope_with_pressure_meV_per_GPa": -47.9, "gap_slope_with_log_volume_eV": 1.08, "least_direct_gap_slope_with_log_volume_eV": -0.03, "hydrostatic_bulk_modulus_GPa": 22.6}, "ground_state": {"method": "r²SCAN+rVV10", "program": "dft", "energy_above_hull_meV_per_atom": 0, "band_gap_eV": 1.96, "band_gap_with_spin_orbit_eV": 1.88, "magnetic_order": "none"}, "notes_on_the_results": {"notes": ["With 2% less and more volume (steps of 0.02 in ln V), and the shape and atoms relaxed, the pressure changes by +0.49 and −0.42 GPa, which is a bulk modulus of 22.6 GPa. Each 1% of volume changes a by 0.44%, b by 0.15% and c by 0.41%.", "The r²SCAN+rVV10 gap changes by −23 meV when squeezed and by +21 meV when stretched, so dE/d ln V is 1.08 eV and dE/dP is −47.9 meV per GPa.", "The least direct gap changes by 0 meV when squeezed and by −1 meV when stretched, so its dE/d ln V is −0.03 eV and its dE/dP is 1.3 meV per GPa.", "A slope of under 1 eV in the volume is within the method's error, so even its sign is unsure.", "The remaining notes are on the crystal's structure and ground state.", "The crystal's relaxation began in space group Pna2_1 with 12 atoms in the primitive cell, and ended within 0.03 Å of the higher symmetry of space group Pnma."]}, "run_times": {"this_property": ["r²SCAN+rVV10 relaxation in a fixed cell, 8 runs (12 atoms, 126 k-points): from 7 s (1 step) to 23 s (5 steps) on 16 vCPUs (AMD EPYC), summing to 2.1 min.", "r²SCAN+rVV10 single point with band energies, 3 runs (12 atoms, 36 k-points, bands at 61 k-points): 8 to 11 s each on 16 vCPUs (AMD EPYC), summing to 28 s.", "Together these used 41 vCPU-minutes."]}}